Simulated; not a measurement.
{"formula": "Ba6PdSe5", "space_group": "C2/m", "property": "orbital make-up of the electronic states", "method": {"name": "r²SCAN+rVV10, with Löwdin's projections of the states", "program": "our DFT code", "known_error": "In our tests on 61 crystals, our DFT code and VASP agreed within 0.05 eV on a centre and 1 point on a share nine times in ten, but another choice of orbitals often changes a share by 10 to 60% of itself, and typically moves a centre by 0.1 eV, or by 0.3 for an early metal's d and 0.7 for a metal's p."}, "notes": ["Our DFT code projects the states on free atoms' orbitals, made orthogonal by Löwdin's method, and our own script averages over energy, so counts and shares are approximate.", "A shell's centre is the mean energy of the middle 80% of its filled states, over all its element's atoms, and its marks are the means around their 10% and 90% points. Its count includes its share of the bonds, so a formally empty shell has one too.", "Energies are from the valence-band top, and states are counted down to −12 eV, or −17 for Ba 5p and Se 4p. A shell may have gaps between its marks, so its centre is a mean and needn't be a level. Weight in a distant band can pull a mark far out, and the centre too.", "The shares of the highest filled and the lowest empty state are means over any states that are degenerate with them. Those within 0.3 eV can differ, since a flatter band nearby can outweigh that state.", "The empty d shell of Ba is projected on for the shares, and not for the counts.", "The d shell of Ba is wide enough to take in part of the neighbours' states, so its weight in the filled states can be too high.", "These states are calculated without spin–orbit coupling, which would split Ba 5p and Se 4p.", "The remaining notes are on the crystal's structure and ground state.", "The gap in r²SCAN+rVV10 is typically 20 to 30% too narrow, by our tests."], "caution": "Some of these results are doubtful; see the notes after them.", "structure": {"cell": {"a": 8.066, "b": 13.97, "c": 8.066, "beta": 109.47}, "sites": [["Ba", "4i", 0.2478, 0, 0.7514], ["Ba", "8j", 0.2482, 0.1654, 0.2485], ["Pd", "2a", 0, 0, 0], ["Se", "2d", 0, 0.5, 0.5], ["Se", "4g", 0, 0.3335, 0], ["Se", "4h", 0, 0.1678, 0.5]], "relaxed_in": "r²SCAN+rVV10", "starting_structure": "a calculated one from the Alexandria database"}, "values": {"filled_shells": {"Ba 5p": {"electrons_per_atom": 6.0, "centre_eV": -12.62, "lower_mark_eV": -13.2, "upper_mark_eV": -11.8}, "Pd 4d": {"electrons_per_atom": 9.8, "centre_eV": -1.11, "lower_mark_eV": -1.4, "upper_mark_eV": -0.9}, "Se 4p": {"electrons_per_atom": 5.5, "centre_eV": -1.56, "lower_mark_eV": -2.2, "upper_mark_eV": -1.0}}, "shares_within_0.3_eV_of_the_valence_band_top_percent": {"Ba 5d": 28, "Se 4p": 15, "the rest": 56}, "shares_within_0.3_eV_of_the_conduction_band_bottom_percent": {"Ba 5d": 86, "Pd 4d": 2, "Se 4p": 2, "the rest": 10}, "shares_of_the_highest_filled_state_percent": {"Ba 5d": 29, "Se 4p": 17, "the rest": 55}, "shares_of_the_lowest_empty_state_percent": {"Ba 5d": 91, "Pd 4d": 6, "the rest": 2}}, "ground_state": {"method": "r²SCAN+rVV10", "program": "our DFT code", "energy_above_hull_meV_per_atom": 41, "magnetic_order": "none"}, "notes_on_the_results": {"notes": ["The highest energy at which Ba 5p holds most of the states is −12.42 eV, and the next band begins 0.75 eV above that.", "The rest of the states lies in shells that aren't named, such as most elements' outer s, or in no orbital, as between the atoms. At the valence-band top it is so large that the named shells are a poor description. Most metals' empty p shells aren't projected on, so their neighbours' counts and shares take in part of that weight."]}, "run_times": {"this_property": ["Our DFT code, r²SCAN+rVV10 single point with density of states, 2 runs (12 atoms, 4×4×4 k-mesh, 648-point k-mesh for the density of states): 66 to 67 s each on 16 vCPUs (AMD EPYC).", "Of these, the runs added for the analysis of the shells (methods run: r²SCAN+rVV10) used 18 vCPU-minutes.", "Of these, the runs added for the analysis of the band edges (methods run: r²SCAN+rVV10) used 18 vCPU-minutes.", "A calculation may also rest on runs that weren't added for it."]}}